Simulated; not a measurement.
{"formula": "RuPSe", "space_group": "P2_1/c", "property": "elastic stiffness", "method": {"name": "r²SCAN, from the stresses under strains of about 1% with the atoms relaxed, at 0 K", "program": "dft", "known_error": "In our tests of r²SCAN on semiconductors and insulators without moments, the bulk modulus was typically 6% from the measured one (167 crystals), and the shear modulus 4%, mostly too high (57)."}, "notes": ["The constants are the independent ones, in Voigt's notation, with x along a and y in the plane of a and b.", "The first three moduli are a polycrystal's, as Hill's means of Reuss's and Voigt's bounds, and they give the sound speeds and the Debye temperature. The hydrostatic bulk modulus is a single crystal's, in the limit of zero pressure. The minimum conductivity is Cahill's estimate of what vibrations alone would carry in the same solid fully disordered, at high temperature, and isn't the crystal's.", "An elastically stable crystal can still have unstable vibrations."], "caution": "The crystal's structure or ground state is in some doubt; see the notes after the results.", "values": {"bulk_modulus_GPa": 164, "shear_modulus_GPa": 113, "young_modulus_GPa": 276, "poisson_ratio": 0.22, "elastically_stable": true, "elastic_constants_GPa": {"C11": 323, "C12": 76.5, "C13": 73.2, "C22": 392, "C23": 66.8, "C33": 339, "C44": 102, "C55": 93.3, "C66": 111, "C15": 14.0, "C25": -14.0, "C35": -30.4, "C46": -22.2}, "density_g_per_cm3": 7.12, "hydrostatic_bulk_modulus_GPa": 163, "bulk_modulus_bounds_GPa": [163, 165], "shear_modulus_bounds_GPa": [109, 117], "universal_anisotropy_index": 0.37, "bulk_over_shear_modulus": 1.45, "young_moduli_along_x_y_z_GPa": [291, 365, 305], "linear_compressibilities_along_x_y_z_per_TPa": [2.15, 1.78, 2.19], "longitudinal_sound_speed_km_per_s": 6.65, "transverse_sound_speed_km_per_s": 3.99, "mean_sound_speed_km_per_s": 4.41, "debye_temperature_K": 517, "minimum_lattice_thermal_conductivity_W_per_m_K": 1.3}, "measured": ["Measured: density 7.14 g/cm³ (arsenopyrite type, 298 K, X-ray density)."], "structure": {"cell": {"a": 5.937, "b": 5.948, "c": 6.016, "beta": 112.01}, "sites": [["Ru", "4e", 0.2355, 0.0098, 0.2102], ["P", "4e", 0.3553, 0.1282, 0.6203], ["Se", "4e", 0.1657, 0.6234, 0.308]], "relaxed_in": "r²SCAN", "starting_structure": "a calculated one from the Materials Project"}, "ground_state": {"method": "r²SCAN", "program": "dft", "energy_above_hull_meV_per_atom": 157, "magnetic_order": "none"}, "notes_on_the_results": {"notes": ["The remaining notes are on the crystal's structure and ground state.", "The crystal lies 157 meV per atom above another structure of this formula, one from our own calculations in space group P2_1/c too but with its atoms arranged differently.", "In r²SCAN, a gap as narrow as this crystal's is often half the real one, or less."]}, "run_times": {"this_property": ["r²SCAN relaxation in a fixed cell for the elastic constants, 8 runs (12 atoms, 1,584 k-points): from 2.8 min to 9.4 min (both of those: 5 steps) on 16 vCPUs, summing to 36 min."]}}